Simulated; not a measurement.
{"series": "the O 1s line of O that is bonded to four Hf at an interface, from that of the amorphous SiO₂ there, by the stack", "what_changes": "the stack, and the atom's own place and strain", "about": "These values are gathered from the members' own records, and the series may have further members that aren't given here. A pair of members is compared in the methods that have both. The methods disagree on it if two put it in opposite orders, each by more than any stated margin, and it's otherwise too close to tell if one is within that margin. Signs are counted likewise. A percentage is null where the mean size is within the margin. Agreement between methods doesn't show that they're right.", "quantities": [{"quantity": "its shift, in eV", "methods_and_checks": [{"for": ["O158 in a stack of HfO₂/SiO₂ on Si(001), 1.9 Å into the amorphous HfO₂ from interface 2", "O194 in a stack of HfO₂/nitrided SiO₂ on Si(001), 2.2 Å into the amorphous HfO₂ from interface 3", "O210 in a stack of HfO₂/SiO₂ on Si(001) (model 2), 0.8 Å into the amorphous HfO₂ from interface 2"], "about": "XPS binding energies by ΔSCF in VASP 6.6.1, with plane waves to 420 eV and PAW potentials, in the screened hybrid HSE06, the meta-GGA r²SCAN and the GGA PBEsol, each self-consistent. A binding energy is the total energy with one core electron taken from one atom, less the ground state's, with the atoms held. The valence electrons relax about the hole. The hole is spherical and has no spin, and the other core electrons are frozen, so there are no multiplets, spin–orbit splittings, satellites or widths. The structures were relaxed beforehand in our DFT code's HSE06. The runs have the one k-point (¼, ¼, ¼). The electron leaves the cell, and the hole's periodic images are removed by this study's own solution of Komsa and Pasquarello's model, with the layers' calculated optical permittivities. That leaves a lone hole at its nearest interface, with the thick layer on each side going on for ever, and with any layer of under 8.5 Å between them as it is. No layer has free carriers. Each binding energy is calculated as a difference from the same line in a gas, and put on an absolute scale by the measured O 1s at 539.9 eV in H₂O (as given in Huang, J. Chem. Theory Comput., 20, 7990, 2024). A shift uses no measured value. The valence edge of Si is its bulk's, at the layer's middle in the clean stack, in each functional's own bands, and a crystal's includes spin–orbit coupling. Its distance from this cell's last filled level is our DFT code's, with r²SCAN's for PBEsol. A measurement from the Fermi level is higher by that level's height over the edge. Against measurements, this study's HSE06 values (r²SCAN's at metals) were off on average by 0.32 eV (28.4%) in 55 shifts of atoms at interfaces or defects (with the right sign in 50 of the 51 of 0.3 eV or more), 0.33 eV (12.1%) in 16 shifts between layers (with the right sign in 16 of the 16 of 0.3 eV or more) and 0.42 eV (42% of a typical shift of 1 eV) in 38 lines counted from another element's or from a metal's Fermi level. Our marks are 25% with nine right signs in ten for each of the first two groups, and 0.5 eV for the third. By those, the first misses. Without GeO₂'s values, whose miss led us to change Ge's PAW file, the first group was 0.29 eV (26.6%) off, and the first misses. 49 more measured values have no calculated one. A measured peak's assignment to a bonding is itself often inferred, and some were measured on another shell, as Ga's and Ge's 3d. Of the shifts in the first two groups, O's 12 were 0.50 eV (32.1%) off. As a test of the frozen core, HSE06's shifts between gas molecules were set against all-electron ΔSCF in PySCF: O 1s was, on average over 15 shifts, 0.02 eV (1%) off. Each value is one atom's, in one small model, and atoms of one bonding differ by a few tenths of an eV in a glass. The core is frozen but for the hole."}, {"for": ["O158 in a stack of HfO₂/SiO₂ on Si₀.₅Ge₀.₅(001), 1.9 Å into the amorphous HfO₂ from interface 2"], "about": "XPS binding energies by ΔSCF in VASP 6.6.1, with plane waves to 420 eV and PAW potentials, in the screened hybrid HSE06, the meta-GGA r²SCAN and the GGA PBEsol, each self-consistent. A binding energy is the total energy with one core electron taken from one atom, less the ground state's, with the atoms held. The valence electrons relax about the hole. The hole is spherical and has no spin, and the other core electrons are frozen, so there are no multiplets, spin–orbit splittings, satellites or widths. The structures were relaxed beforehand in our DFT code's HSE06. The runs have the one k-point (¼, ¼, ¼). The electron leaves the cell, and the hole's periodic images are removed by this study's own solution of Komsa and Pasquarello's model, with the layers' calculated optical permittivities. That leaves a lone hole at its nearest interface, with the thick layer on each side going on for ever, and with any layer of under 8.5 Å between them as it is. No layer has free carriers. Each binding energy is calculated as a difference from the same line in a gas, and put on an absolute scale by the measured O 1s at 539.9 eV in H₂O (as given in Huang, J. Chem. Theory Comput., 20, 7990, 2024). A shift uses no measured value. The valence edge of Si₀.₅Ge₀.₅ is its bulk's, at the layer's middle in the clean stack, in each functional's own bands, and a crystal's includes spin–orbit coupling. Its distance from this cell's last filled level is our DFT code's, with r²SCAN's for PBEsol. A measurement from the Fermi level is higher by that level's height over the edge. Against measurements, this study's HSE06 values (r²SCAN's at metals) were off on average by 0.32 eV (28.4%) in 55 shifts of atoms at interfaces or defects (with the right sign in 50 of the 51 of 0.3 eV or more), 0.33 eV (12.1%) in 16 shifts between layers (with the right sign in 16 of the 16 of 0.3 eV or more) and 0.42 eV (42% of a typical shift of 1 eV) in 38 lines counted from another element's or from a metal's Fermi level. Our marks are 25% with nine right signs in ten for each of the first two groups, and 0.5 eV for the third. By those, the first misses. Without GeO₂'s values, whose miss led us to change Ge's PAW file, the first group was 0.29 eV (26.6%) off, and the first misses. 49 more measured values have no calculated one. A measured peak's assignment to a bonding is itself often inferred, and some were measured on another shell, as Ga's and Ge's 3d. Of the shifts in the first two groups, O's 12 were 0.50 eV (32.1%) off. As a test of the frozen core, HSE06's shifts between gas molecules were set against all-electron ΔSCF in PySCF: O 1s was, on average over 15 shifts, 0.02 eV (1%) off. Each value is one atom's, in one small model, and atoms of one bonding differ by a few tenths of an eV in a glass. The core is frozen but for the hole."}, {"for": ["O158 in a stack of HfO₂/SiO₂ on Si₀.₇₅Ge₀.₂₅(001), 1.9 Å into the amorphous HfO₂ from interface 2"], "about": "XPS binding energies by ΔSCF in VASP 6.6.1, with plane waves to 420 eV and PAW potentials, in the screened hybrid HSE06, the meta-GGA r²SCAN and the GGA PBEsol, each self-consistent. A binding energy is the total energy with one core electron taken from one atom, less the ground state's, with the atoms held. The valence electrons relax about the hole. The hole is spherical and has no spin, and the other core electrons are frozen, so there are no multiplets, spin–orbit splittings, satellites or widths. The structures were relaxed beforehand in our DFT code's HSE06. The runs have the one k-point (¼, ¼, ¼). The electron leaves the cell, and the hole's periodic images are removed by this study's own solution of Komsa and Pasquarello's model, with the layers' calculated optical permittivities. That leaves a lone hole at its nearest interface, with the thick layer on each side going on for ever, and with any layer of under 8.5 Å between them as it is. No layer has free carriers. Each binding energy is calculated as a difference from the same line in a gas, and put on an absolute scale by the measured O 1s at 539.9 eV in H₂O (as given in Huang, J. Chem. Theory Comput., 20, 7990, 2024). A shift uses no measured value. The valence edge of Si₀.₇₅Ge₀.₂₅ is its bulk's, at the layer's middle in the clean stack, in each functional's own bands, and a crystal's includes spin–orbit coupling. Its distance from this cell's last filled level is our DFT code's, with r²SCAN's for PBEsol. A measurement from the Fermi level is higher by that level's height over the edge. Against measurements, this study's HSE06 values (r²SCAN's at metals) were off on average by 0.32 eV (28.4%) in 55 shifts of atoms at interfaces or defects (with the right sign in 50 of the 51 of 0.3 eV or more), 0.33 eV (12.1%) in 16 shifts between layers (with the right sign in 16 of the 16 of 0.3 eV or more) and 0.42 eV (42% of a typical shift of 1 eV) in 38 lines counted from another element's or from a metal's Fermi level. Our marks are 25% with nine right signs in ten for each of the first two groups, and 0.5 eV for the third. By those, the first misses. Without GeO₂'s values, whose miss led us to change Ge's PAW file, the first group was 0.29 eV (26.6%) off, and the first misses. 49 more measured values have no calculated one. A measured peak's assignment to a bonding is itself often inferred, and some were measured on another shell, as Ga's and Ge's 3d. Of the shifts in the first two groups, O's 12 were 0.50 eV (32.1%) off. As a test of the frozen core, HSE06's shifts between gas molecules were set against all-electron ΔSCF in PySCF: O 1s was, on average over 15 shifts, 0.02 eV (1%) off. Each value is one atom's, in one small model, and atoms of one bonding differ by a few tenths of an eV in a glass. The core is frozen but for the hole."}], "members": [{"member": "O158 in a stack of HfO₂/SiO₂ on Si(001), 1.9 Å into the amorphous HfO₂ from interface 2", "HSE06": -1.14, "r²SCAN": -1.24, "PBEsol": -1.16}, {"member": "O158 in a stack of HfO₂/SiO₂ on Si₀.₅Ge₀.₅(001), 1.9 Å into the amorphous HfO₂ from interface 2", "HSE06": -1.19, "r²SCAN": -1.27, "PBEsol": -1.2}, {"member": "O158 in a stack of HfO₂/SiO₂ on Si₀.₇₅Ge₀.₂₅(001), 1.9 Å into the amorphous HfO₂ from interface 2", "HSE06": -1.15, "r²SCAN": -1.22, "PBEsol": -1.15}, {"member": "O194 in a stack of HfO₂/nitrided SiO₂ on Si(001), 2.2 Å into the amorphous HfO₂ from interface 3", "HSE06": -0.62, "r²SCAN": -0.68, "PBEsol": -0.61}, {"member": "O210 in a stack of HfO₂/SiO₂ on Si(001) (model 2), 0.8 Å into the amorphous HfO₂ from interface 2", "note": "The disorder of so small a cell leaves a built-in field of about 0.6 V/nm in the film, in HSE06, which shifts its levels with depth.", "HSE06": -0.97, "r²SCAN": -1.05, "PBEsol": -0.96}], "agreement": {"margin": 0.1, "all methods": {"on_each_member's_sign": {"agree": 5, "disagree": 0}, "on_each_pair's_order": {"agree": 7, "disagree": 0, "too_close_to_tell": 3}}, "r²SCAN against HSE06": {"on_each_member's_sign": {"agree": 5, "disagree": 0}, "on_each_pair's_order": {"agree": 7, "disagree": 0, "too_close_to_tell": 3}, "mean_difference": -0.078, "mean_absolute_difference_as_percent_of_the_mean_size": 7.7, "mean_absolute_difference_in_changes_between_members_as_percent_of_their_mean_size": 6.8}, "PBEsol against HSE06": {"on_each_member's_sign": {"agree": 5, "disagree": 0}, "on_each_pair's_order": {"agree": 7, "disagree": 0, "too_close_to_tell": 3}, "mean_difference": -0.002, "mean_absolute_difference_as_percent_of_the_mean_size": 1.0, "mean_absolute_difference_in_changes_between_members_as_percent_of_their_mean_size": 6.1}}}]}